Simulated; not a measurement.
{"formula": "SrCuMnS3", "space_group": "P2_1/m", "property": "magnetic ground state among collinear orders", "method": {"name": "r²SCAN", "program": "dft", "known_error": "On metals of V to Ni other than oxides and halides in our tests, it told rightly whether a magnet has a net moment or is an antiferromagnet in 82 of 96, made strong magnets' net moments 14% too large on average, and gave moments to 13 of 22 that have no magnetic order. Its competing phases and elements may have used any of our builds. Put on one zero, their energies agreed within 0.13 meV per atom in nine of ten, but about one magnetic run in fifty ended in another state."}, "notes": ["The moments are spins alone, and a site's is that within a sphere whose radius is about 0.4 of its atom's shortest bond.", "A label such as S1 counts that element's sites, in the structure's order.", "The polarisation is averaged over about 0.1 eV.", "Moments that are too large can reverse the polarisation's sign, as they do in iron.", "In our tests r²SCAN made most magnetic metals' net moments too large, a few by over half. A weak moment can be several times too large, and even a large one may not be real.", "Without a U, r²SCAN can turn an insulating sulfide or selenide with moments into a metal, as r²SCAN did GaV₄S₈ in our tests, though most such metals had no gap in HSE06 either."], "caution": "Some of these results are doubtful; see the notes after them.", "values": {"magnetic_order": "ferromagnetic", "kind_of_order_is_decided_in_this_method": false, "net_moment_μB_per_formula_unit": 4.0, "magnetisation_T": 0.4, "site_moments_μB": {"Cu": -0.09, "Mn": 3.96, "S1": -0.07}, "spin_polarisation_at_fermi_level_percent": 95, "list_of_orders": [{"order": "parallel spins", "energy_meV_per_magnetic_atom": 0}, {"order": "spins opposed in none of the Mn–Mn pairs at 3.83 Å, none at 4.71 Å and half at 6.64 Å", "energy_meV_per_magnetic_atom": 10.4}, {"order": "spins opposed in all of the Mn–Mn pairs at 3.83 Å, none at 4.71 Å and all at 6.64 Å", "energy_meV_per_magnetic_atom": 16.7}, {"order": "spins opposed in none of the Mn–Mn pairs at 3.83 Å, none at 4.71 Å and all at 6.64 Å", "energy_meV_per_magnetic_atom": 17.3}, {"order": "spins opposed in all of the Mn–Mn pairs at 3.83 Å, all at 4.71 Å and all at 6.64 Å", "energy_meV_per_magnetic_atom": 51}]}, "structure": {"cell": {"a": 3.826, "b": 9.414, "c": 6.635, "beta": 105.19}, "sites": [["Sr", "2e", 0.2686, 0.25, 0.5027], ["Cu", "2e", 0.543, 0.25, 0.065], ["Mn", "2a", 0, 0, 0], ["S", "2e", 0.9489, 0.25, 0.8685], ["S", "4f", 0.342, 0.5497, 0.7364]], "relaxed_in": "r²SCAN", "starting_structure": "a calculated one from the Alexandria database"}, "ground_state": {"method": "r²SCAN", "program": "dft", "energy_above_hull_meV_per_atom": 59}, "notes_on_the_results": {"notes": ["By their coarse meshes of k-points, the list's energies can be several meV off.", "The magnetic order is undecided, since the lowest states are too close to rank with confidence. One of them has opposed spins and no net moment, and the values are for another. The pairs that S bridges at over 140° are Mn–S–Mn at 4.71 Å (141°).", "This is the lowest state found from 13 collinear starts. The list's distances and energies, per Mn, are from rougher runs with fewer k-points, on the structure relaxed from parallel spins. With the two compared states relaxed and with the full k-points, the best other state (spins opposed in all of the pairs at 3.83 Å, none at 4.71 Å and all at 6.64 Å) lies 2.7 meV per Mn higher. The list leaves out further states, from +24 up.", "The minority spin has a gap of 1.25 eV, with the Fermi level within 0.05 eV of its lower edge."]}}